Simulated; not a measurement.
{"formula": "CoMn2V3(PO4)6", "space_group": "P1", "property": "band gap", "method": {"name": "HSE06, without phonons or spin–orbit coupling", "program": "dft", "known_error": "In our tests on 44 magnetic insulators of 3d metals, HSE06 missed the measured gap, mostly an edge of absorption, by 0.7 eV on average, and was usually too wide."}, "notes": ["Whether the gap is direct is judged in the zone of the magnetic cell, which is twice as large as the crystal's primitive cell and folds its bands.", "HSE06 can hold up moments and open a false gap in a compound that is really a metal, as many with one d electron or a mixed valence are.", "The remaining notes are on the crystal's structure and ground state.", "r²SCAN+U can choose the wrong magnetic order, or give one to a crystal that really has none.", "With a U, an order of the d orbitals can distort a crystal far more than it really does."], "caution": "The crystal's structure or ground state is in some doubt; see the notes after the results.", "values": {"band_gap_eV": 1.36, "gap_type": "direct", "least_direct_gap_eV": 1.36, "sizes_of_the_largest_moments_within_atomic_spheres_μB": {"Mn": 4.36, "Co": 2.62, "V": 0.82}}, "structure": {"cell": {"a": 8.488, "b": 8.49, "c": 8.491, "alpha": 60.39, "beta": 60.39, "gamma": 60.33}, "sites": [["Co", "1a", 0, 0, 0], ["Mn", "1a", 0.1425, 0.1373, 0.137], ["Mn", "1a", 0.6416, 0.6391, 0.6402], ["V", "1a", 0.2872, 0.2837, 0.2835], ["V", "1a", 0.4984, 0.4948, 0.4956], ["V", "1a", 0.7894, 0.7867, 0.7862], ["P", "1a", 0.1017, 0.6781, 0.3963], ["P", "1a", 0.1885, 0.5982, 0.893], ["P", "1a", 0.3983, 0.0991, 0.6783], ["P", "1a", 0.6016, 0.8916, 0.1856], ["P", "1a", 0.682, 0.3958, 0.0993], ["P", "1a", 0.8969, 0.1839, 0.5973], ["O", "1a", 0.0216, 0.6379, 0.8357], ["O", "1a", 0.065, 0.1925, 0.4033], ["O", "1a", 0.1022, 0.8675, 0.2348], ["O", "1a", 0.1386, 0.5164, 0.3352], ["O", "1a", 0.1682, 0.7563, 0.9386], ["O", "1a", 0.1976, 0.4039, 0.0617], ["O", "1a", 0.2355, 0.1021, 0.8666], ["O", "1a", 0.2556, 0.6215, 0.4771], ["O", "1a", 0.3381, 0.1357, 0.5158], ["O", "1a", 0.3853, 0.5593, 0.7305], ["O", "1a", 0.4081, 0.0608, 0.1931], ["O", "1a", 0.4803, 0.2519, 0.6213], ["O", "1a", 0.5205, 0.3346, 0.1358], ["O", "1a", 0.5606, 0.902, 0.6982], ["O", "1a", 0.5636, 0.7294, 0.3821], ["O", "1a", 0.6252, 0.4771, 0.2528], ["O", "1a", 0.6421, 0.834, 0.0182], ["O", "1a", 0.7009, 0.5586, 0.9026], ["O", "1a", 0.7336, 0.3801, 0.5611], ["O", "1a", 0.7596, 0.9378, 0.1651], ["O", "1a", 0.8387, 0.0165, 0.638], ["O", "1a", 0.8714, 0.234, 0.1007], ["O", "1a", 0.905, 0.6969, 0.5594], ["O", "1a", 0.9444, 0.1613, 0.7552]], "relaxed_in": "r²SCAN+U (U = 2.3 eV on Co, 1.7 eV on Mn and 1 eV on V)", "starting_structure": "a calculated one from the Materials Project"}, "ground_state": {"method": "r²SCAN+U", "program": "dft", "energy_above_hull_meV_per_atom": 24, "band_gap_eV": 0.59, "magnetic_order": "antiferromagnetic", "kind_of_order_is_decided_in_this_method": false}, "notes_on_the_results": {"notes": ["The remaining notes are on the crystal's structure and ground state.", "The crystal's structure is within 0.1 Å of space group R3.", "The crystal's relaxation began in space group R3 with 36 atoms in the primitive cell, and didn't keep that symmetry.", "The magnetic order is undecided, since the lowest states are too close to rank with confidence."]}, "run_times": {"this_property": ["HSE06 single point with band energies (72 atoms, 6 k-points, bands at 6 k-points, spin-polarised): 3.6 min on 32 vCPUs (AMD EPYC)."]}}